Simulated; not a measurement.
{"formula": "NaBaTaSe4", "space_group": "P2_1/m", "property": "relaxed structure and formation energy", "method": {"name": "r²SCAN+rVV10", "program": "dft"}, "notes": ["A learned potential took the relaxation's first steps, and DFT finished it. No distortion of lower symmetry was looked for, except any that an order of spins or orbitals brings, so the crystal may be unstable against one.", "The values with spin–orbit coupling rest on a further run, with no atom moved. All the others leave it out.", "The hull is built from a list of measured and predicted phases of these elements, in the same method. Most of those were relaxed by a learned potential and then loosely by DFT, which in a few left the potential's cell as it was.", "In our tests the cohesive energies of 22 transition metals missed by 0.4 eV per atom on average, and a compound carries its elements' errors in proportion.", "A label such as Se1 counts that element's sites, in the structure's order.", "The formation energy is relative to bcc Na, bcc Ba, bcc Ta and trigonal Se.", "Our list of phases has no other structure of this formula, so none was compared.", "The gap in r²SCAN+rVV10 is typically 20 to 30% too narrow, by our tests."], "values": {"formation_energy_eV_per_atom": -1.424, "energy_above_hull_meV_per_atom": 14, "cohesive_energy_eV_per_atom": 4.64, "band_gap_eV": 2.08, "gap_is_direct": false, "least_direct_gap_eV": 2.13, "density_g_per_cm3": 5.2, "volume_Å3_per_atom": 30.01, "magnetic_order": "none", "formation_energy_with_spin_orbit_eV_per_atom": -1.424, "band_gap_with_spin_orbit_eV": 2.07, "least_direct_gap_with_spin_orbit_eV": 2.12, "dimensions_of_bonding": 3, "is_polar": false, "nearest_neighbours_Å": {"Ta–Se": 2.36, "Na–Se": 3.08, "Ba–Se": 3.22}, "neighbours": {"Na": "6 Se at 3.08 to 3.24 Å [NaSe₆ trigonal prism; 2 more Se at 3.77 Å]", "Ba": "8 Se at 3.22 to 3.73 Å", "Ta": "4 Se (1 at 2.36, 2 at 2.39 and 1 at 2.41 Å) [TaSe₄ tetrahedron, angles 101 to 115°]", "Se1": "1 Ta at 2.41 Å, 1 Na at 3.13 Å and 3 Ba (1 at 3.26 and 2 at 3.73 Å)", "Se2": "1 Ta at 2.36 Å, 1 Na at 3.08 Å and 1 Ba at 3.22 Å", "Se3": "1 Ta at 2.39 Å, 2 Na at 3.14 and 3.24 Å and 2 Ba at 3.33 and 3.39 Å"}, "shortest_distances_of_other_pairs_Å": {"Na–Ta": 3.65, "Ba–Ta": 3.96}, "lowest_mixture_of_other_formulas": [{"formula": "Ba3Ta2Se8", "space_group": "P2", "share_of_atoms": 0.619, "formation_energy_eV_per_atom": -1.608, "structure_is_by_analogy": true}, {"formula": "Na3TaSe4", "space_group": "Fdd2", "share_of_atoms": 0.381, "formation_energy_eV_per_atom": -1.162, "structure_is_by_analogy": true}], "energy_above_that_mixture_meV_per_atom": 14}, "structure": {"cell": {"a": 7.032, "b": 7.141, "c": 8.781, "beta": 107.7}, "sites": [["Na", "2e", 0.2322, 0.25, 0.0523], ["Ba", "2e", 0.2584, 0.25, 0.5651], ["Ta", "2e", 0.7776, 0.25, 0.1857], ["Se", "2e", 0.5866, 0.25, 0.3714], ["Se", "2e", 0.5855, 0.25, 0.9132], ["Se", "4f", -0.004, 0.0091, 0.7562]], "relaxed_in": "r²SCAN+rVV10", "before_relaxation": {"source": "a calculated one from the Alexandria database", "space_group": "P2_1/m", "cell": {"a": 7.198, "b": 7.275, "c": 8.93, "beta": 108.06}, "sites": [["Na", "2e", 0.232, 0.25, 0.0498], ["Ba", "2e", 0.26, 0.25, 0.5657], ["Ta", "2e", 0.7742, 0.25, 0.1885], ["Se", "2e", 0.5798, 0.25, 0.3672], ["Se", "2e", 0.5877, 0.25, 0.9168], ["Se", "4f", 0.0027, 0.0076, 0.7523]]}}, "notes_on_the_results": {"notes": ["Through its 6 Se, Na shares faces with 2 Ba, edges with 2 Na and 2 Ta, and corners with 6 Ba and 2 Ta. Through its 8 Se, Ba shares faces with 2 Na, edges with 4 Ba and 3 Ta, and corners with 6 Na, 2 Ba and 2 Ta. Through its 4 Se, Ta shares edges with 2 Na and 3 Ba, and corners with 2 Na and 2 Ba.", "No moments survive from a start with parallel spins.", "The band gap is indirect, from the zone-boundary point k = (0.5, 0, −0.5) to Γ. The least direct gap lies at Γ. Here k is in the reciprocal axes of the conventional cell."], "on_the_method": {"known_error": "On compounds with a large volume per atom in our tests, it missed measured formation enthalpies by 0.06 eV per atom and volumes by 1.7% on average. Its competing phases and elements may have used any of our builds. Put on one zero, their energies agreed within 0.13 meV per atom in nine of ten, but about one magnetic run in fifty ended in another state."}}, "run_times": {"relaxation_and_ground_state": ["The learned potential PET-MAD, first guess at the structure, which DFT may not use (14 atoms): 13 s on 4 vCPUs (AMD EPYC).", "r²SCAN+rVV10 single point, 2 runs (14 atoms): 17 s (16 k-points) and 36 s (24 k-points, spin-polarised) on 4 vCPUs (Intel Xeon).", "r²SCAN+rVV10 single point (14 atoms, 96 k-points): 16 s on 16 vCPUs (Intel Xeon).", "r²SCAN+rVV10 relaxation (14 atoms, 24 k-points, 8 steps): 18 s on 16 vCPUs (Intel Xeon).", "r²SCAN+rVV10 single point with band energies, 2 runs (14 atoms, 24 k-points): 9 s (bands at 20 k-points) and 22 s (bands at 73 k-points) on 16 vCPUs (Intel Xeon).", "r²SCAN+rVV10+SOC single point with band energies (14 atoms, 16 k-points, bands at 14 k-points): 20 s on 16 vCPUs (Intel Xeon).", "Together these used 27 vCPU-minutes."]}}